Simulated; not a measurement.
{"formula": "LaMnInTe3", "space_group": "Cmcm", "property": "lattice thermal conductivity", "of": {"temperature_K": 300}, "method": {"name": "harmonic phonons by finite displacements in r²SCAN+rVV10", "program": "Our DFT code for the forces and phonopy 4.13 for the interpolation, with our own scripts for the force constants and sums", "known_error": "In our tests of r²SCAN, 11 of 136 crystals with a measured structure had an imaginary mode, and in 7 crystals whose lowest mode was at 20i to 73i cm⁻¹, VASP's lay within 9 cm⁻¹ of it."}, "notes": ["Its magnetic state has less symmetry than its space group, as has any distortion that comes with it, which can split modes, and where it makes two kinds of one named point, the softer is listed.", "Wavevectors q are in the reciprocal axes of the conventional cell. After ≡ comes the shortest equivalent one.", "The values leave out spin–orbit coupling.", "The remaining notes are on the crystal's structure and ground state.", "Without a U, the gap in r²SCAN+rVV10 of a compound with moments on an open d shell can be several times too narrow.", "r²SCAN+rVV10 can choose the wrong magnetic order, or give one to a crystal that really has none."], "caution": "Some of these results are doubtful; see the notes after them.", "values": {"conductivity_W_per_m_K": null}, "structure": {"cell": {"a": 4.515, "b": 14.882, "c": 12.146}, "sites": [["La", "4a", 0, 0, 0], ["Mn", "4c", 0, 0.4655, 0.25], ["In", "4c", 0, 0.7576, 0.25], ["Te", "4c", 0, 0.0747, 0.25], ["Te", "8f", 0, 0.3577, 0.0709]], "relaxed_in": "r²SCAN+rVV10", "starting_structure": "a calculated one from the Open Quantum Materials Database"}, "ground_state": {"method": "r²SCAN+rVV10", "program": "our DFT code", "energy_above_hull_meV_per_atom": 105, "magnetic_order": "antiferromagnetic"}, "notes_on_the_results": {"notes": ["No conductivity was calculated, since the Boltzmann equation needs every phonon to be real.", "There are imaginary modes at 1 of the 8 wavevectors that were calculated. The lowest calculated mode is 15i cm⁻¹ at the zone-boundary point q = (1, 0, 0) ≡ (0, 1, 0). It has 43% of its kinetic energy on Te, 39% on In and 16% on La, and moves the atoms mostly along c. In moves furthest. So the crystal would probably distort at 0 K, unless zero-point motion prevents it. Heat can make such a structure stable, which harmonic phonons can't show."]}, "run_times": {"this_property": ["Our DFT code, r²SCAN+rVV10 single point, 97 runs (spin-polarised): from 22 s (24 atoms, 32 k-points) to 9.0 min (48 atoms, 16 k-points) on 16 vCPUs, summing to 4.2 h.", "Our DFT code, PBEsol+U single point (24 atoms, 12 k-points, spin-polarised): 89 s on 4 vCPUs (Intel Xeon).", "Our DFT code, PBEsol+U relaxation, 2 runs (24 atoms, spin-polarised): 30 s (12 k-points, 7 steps) and 44 s (48 k-points, 3 steps) on 16 vCPUs.", "Our DFT code, PBEsol+U single point with band energies, 3 runs (24 atoms, 48 k-points, spin-polarised): from 29 s (bands at 36 k-points) to 2.7 min (bands at 63 k-points) on 16 vCPUs, summing to 4.2 min.", "Our DFT code, PBEsol+U DFPT permittivity and Born charges with their ground state (24 atoms, 36 k-points, further k-points of its own for the field's response, spin-polarised): 9.9 min on 16 vCPUs (Intel Xeon).", "phonopy, phonon spectrum and thermal properties from given force constants (12 atoms): 2 s on 4 vCPUs (AMD EPYC).", "phonopy, phonon density of states from given force constants (12 atoms): 2 s on 4 vCPUs (AMD EPYC).", "Together these used 71 vCPU-hours."]}}